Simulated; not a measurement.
{"formula": "Rb3K2NpO6", "space_group": "C2/m", "property": "band gap", "method": {"name": "HSE06, without phonons or spin–orbit coupling, but for the values that name the coupling", "program": "dft", "known_error": "In our three tests on gaps that end in an empty f level, HSE06 without spin–orbit coupling lay 0 to 1.1 eV above the measured optical gap."}, "notes": ["The change that spin–orbit coupling makes to the gap is from HSE06 made self-consistent with it.", "Coordinates of k are in the reciprocal axes of the conventional cell."], "structure": {"cell": {"a": 6.565, "b": 11.238, "c": 6.605, "beta": 109.2}, "sites": [["Rb", "2a", 0, 0, 0], ["Rb", "4g", 0, 0.3253, 0], ["K", "4h", 0, 0.1654, 0.5], ["Np", "2d", 0, 0.5, 0.5], ["O", "4i", 0.3127, 0, 0.6912], ["O", "8j", 0.1901, 0.3722, 0.6888]], "relaxed_in": "r²SCAN", "starting_structure": "a calculated one from the Alexandria database"}, "values": {"band_gap_eV": 3.34, "gap_type": "indirect, but nearly direct", "valence_top_at": "zone-boundary point k = (0, 1, 0)", "conduction_bottom_at": "zone-boundary point k = (0, 1, 0.5)", "least_direct_gap_eV": 3.35, "least_direct_gap_at": "zone-boundary point k = (0.5, 0.5, −0.5)", "band_gap_with_spin_orbit_eV": 2.93, "least_direct_gap_with_spin_orbit_eV": 2.95}, "ground_state": {"method": "r²SCAN", "program": "dft", "energy_above_hull_meV_per_atom": 0, "band_gap_eV": 1.6, "band_gap_with_spin_orbit_eV": 1.26, "magnetic_order": "none"}, "run_times": {"this_property": ["HSE06 single point with band energies, 2 runs (12 atoms): 30 s (3×3×3 k-mesh, bands at 3 k-points) and 1.9 min (36 k-points, bands at 4 k-points) on 16 vCPUs.", "HSE06+SOC single point with band energies (12 atoms, 3×3×3 k-mesh, bands at 3 k-points): 2.5 min on 16 vCPUs (AMD EPYC).", "Together these used 79 vCPU-minutes."]}}